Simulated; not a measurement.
{"formula": "Ba4CoTaO8", "space_group": "Cmmm", "property": "band gap and magnetic moments under pressure", "method": {"name": "r²SCAN+U (U = 2.3 eV on Co), from cells of slightly less and more volume with the shape and atoms relaxed, at 0 K", "program": "dft", "known_error": "In our tests of r²SCAN on nine mostly stiff crystals without moments, the gap's dE/d ln V was on average 1.0 eV from the measured one and its dE/dP 7 meV per GPa, though a soft crystal's error per GPa can be many times that, and those tests say nothing of a magnet's slopes."}, "notes": ["The slopes leave out spin–orbit coupling, which can change them.", "The remaining notes are on the crystal's structure and ground state.", "In our tests on oxides, the gap in r²SCAN with a U missed measured ones by 0.5 eV on average, and was about as often too wide as too narrow.", "r²SCAN+U can choose the wrong magnetic order, or give one to a crystal that really has none."], "caution": "Some of these results are doubtful; see the notes after them.", "structure": {"cell": {"a": 5.816, "b": 13.144, "c": 5.802}, "sites": [["Ba", "4i", 0, 0.3558, 0], ["Ba", "4j", 0, 0.1423, 0.5], ["Co", "2a", 0, 0, 0], ["Ta", "2c", 0.5, 0, 0.5], ["O", "4i", 0, 0.1467, 0], ["O", "4j", 0, 0.3463, 0.5], ["O", "8o", 0.2592, 0, 0.258]], "relaxed_in": "r²SCAN+U (U = 2.3 eV on Co)", "starting_structure": "a calculated one, made by putting other elements into a structure from the Materials Project or the Crystallography Open Database and relaxing it with the learned potential PET-OMat"}, "values": {"gap_slope_with_pressure_meV_per_GPa": -0.1, "gap_slope_with_log_volume_eV": 0.01, "least_direct_gap_slope_with_log_volume_eV": -0.2, "log_moment_slope_with_log_volume": 0.03, "hydrostatic_bulk_modulus_GPa": 101}, "ground_state": {"method": "r²SCAN+U", "program": "dft", "energy_above_hull_meV_per_atom": 0, "band_gap_eV": 1.81, "band_gap_with_spin_orbit_eV": 1.8, "magnetic_order": "antiferromagnetic", "kind_of_order_is_decided_in_this_method": false}, "notes_on_the_results": {"notes": ["With 2% less and more volume (steps of 0.02 in ln V), and the shape and atoms relaxed, in the same magnetic order, the pressure changes by +2.14 and −1.89 GPa, which is a bulk modulus of 101 GPa. Each 1% of volume changes a by 0.37%, b by 0.26% and c by 0.37%.", "The r²SCAN+U gap changes by −1 meV when squeezed and by 0 meV when stretched, so dE/d ln V is 0.01 eV and dE/dP is −0.1 meV per GPa.", "The least direct gap changes by +3 meV when squeezed and by −5 meV when stretched, so its dE/d ln V is −0.20 eV and its dE/dP is 2.0 meV per GPa.", "The integral of the spin density's size, which is 0.29 μB per atom, changes by −0.06% when squeezed and by +0.06% when stretched, so d ln m/d ln V is 0.03.", "A slope of under 1 eV in the volume is within the method's error, so even its sign is unsure."]}, "run_times": {"this_property": ["r²SCAN+U relaxation in a fixed cell, 7 runs (28 atoms, 96 k-points, spin-polarised): from 43 s (2 steps) to 1.9 min (5 steps) on 16 vCPUs (AMD EPYC), summing to 9.7 min.", "r²SCAN+U single point with band energies, 3 runs (28 atoms, 96 k-points, spin-polarised): from 47 s (bands at 56 k-points) to 57 s (bands at 55 k-points) on 16 vCPUs (AMD EPYC), summing to 2.6 min.", "Together these used 3.3 vCPU-hours."]}}